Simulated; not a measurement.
{"formula": "Rb2PtI2Br4", "space_group": "I4/mmm", "property": "effective masses", "method": {"name": "r²SCAN+rVV10 without spin–orbit coupling or phonons, as the bare bands' conductivity masses, averaged over each edge's carriers at 300 K", "program": "The DFT code and BoltzTraP2 26.3.1", "known_error": "In our tests against HSE06 with spin–orbit coupling, r²SCAN's mean masses were 8% off for the electrons of 12 semiconductors and 13% off for the holes of nine, which were mostly too light."}, "notes": ["A carrier's mass is the harmonic mean over directions.", "The distance to the next band is the least at one k-point, among the states within 0.1 eV of the edge.", "Spin–orbit coupling on its heavy atoms can change the masses markedly.", "Spin–orbit coupling splits a degenerate valence top, and can make the holes' density-of-states mass lighter.", "Coordinates of k are in the reciprocal axes of the conventional cell.", "The remaining notes are on the crystal's structure and ground state.", "With spin–orbit coupling a gap in r²SCAN+rVV10 is usually too narrow, so it needn't be nearer the real one than the gap without."], "caution": "The crystal's structure or ground state is in some doubt; see the notes after the results.", "structure": {"cell": {"a": 7.596, "c": 10.505}, "sites": [["Rb", "4d", 0, 0.5, 0.25], ["Pt", "2a", 0, 0, 0], ["I", "4e", 0, 0, 0.2546], ["Br", "8h", 0.2317, 0.2317, 0]], "relaxed_in": "r²SCAN+rVV10", "starting_structure": "a calculated one, made by putting other elements into a structure from the Materials Project or the Crystallography Open Database and relaxing it with the learned potential PET-OMat"}, "values": {"electron_mass_mₑ": 0.42, "electron_masses_by_direction_mₑ": {"in the ab plane": 0.52, "along c": 0.3}, "electron_density_of_states_mass_mₑ": 0.48, "effective_density_of_conduction_states_at_300_K_per_cm3": 8.3e+18, "conduction_bottom_at": "zone-boundary point k = (0, 0, 1)", "distance_to_the_next_conduction_band_eV": 1.04, "hole_mass_mₑ": 1.0, "hole_masses_by_direction_mₑ": {"in the ab plane": 1.5, "along c": 0.64}, "hole_density_of_states_mass_mₑ": 3.0, "effective_density_of_valence_states_at_300_K_per_cm3": 1.3e+20, "valence_top_at": "Γ", "distance_to_the_next_valence_band_eV": 0.0}, "ground_state": {"method": "r²SCAN+rVV10", "program": "dft", "energy_above_hull_meV_per_atom": 9, "magnetic_order": "none"}, "notes_on_the_results": {"notes": ["Two bands meet at the valence top, to within 5 meV.", "The remaining notes are on the crystal's structure and ground state.", "The crystal's relaxation moved far from the starting structure.", "In our tests on compounds of Rh, Ir, Pd, Pt or Au with oxygen or a halogen, so narrow a gap in r²SCAN+rVV10 was typically 45 to 65% narrower than HSE06's, which may itself be too wide."]}, "run_times": {"this_property": ["r²SCAN+rVV10 single point with band energies (9 atoms, 75 k-points, bands at 27 k-points): 15 s on 4 vCPUs (Intel Xeon).", "r²SCAN+rVV10 single point with band energies, 5 runs (9 atoms, 75 k-points): from 5 s (bands at 98 k-points) to 16 s (bands at 246 k-points) on 16 vCPUs, summing to 50 s.", "BoltzTraP2, band interpolation and Boltzmann transport (9 atoms, 4 bands, 494 irreducible k-points): 13 s on 4 vCPUs (AMD EPYC).", "Together these used 15 vCPU-minutes."]}}